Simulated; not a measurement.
{"formula": "MgSiAs2", "space_group": "I-42d", "property": "Seebeck coefficient against doping and temperature", "of": {"carriers": "holes"}, "method": {"name": "Boltzmann equation at a constant relaxation time, on r²SCAN's bands with spin–orbit coupling", "program": "The DFT code and BoltzTraP2 26.3.1", "known_error": "In our only tests with gaps over 1 eV in r²SCAN, on three oxides and TiCoSb, whose gaps reach 2.2 eV, it fell short of all 14 measured coefficients, typically by a third."}, "notes": ["BoltzTraP2 interpolated the bands from 192 k-points that symmetry leaves distinct, and misses further points near the edges by about 1 meV.", "Each mass is that of one parabolic band with as many holes and the same conductivity or Seebeck coefficient.", "The values without an axis are for grains of all orientations side by side.", "While one sign of carrier conducts, the coefficient depends on how the relaxation time changes with energy, and not on its length. The second set of values has scattering in proportion to the density of states, which in doped crystals missed measurements by more, nearly always falling short, and sometimes had the wrong sign.", "Doping only moves the Fermi level in the static crystal's bands, which is crude at 10²¹ per cm³. Phonon drag and polarons are left out, and whether the crystal can be so doped or so heated isn't calculated.", "The remaining notes are on the crystal's structure and ground state.", "The gap in r²SCAN is typically 20 to 30% too narrow, by our tests."], "caution": "Some of these results are doubtful; see the notes after them.", "values": {"net_doping_per_cm3": [1e+18, 1e+19, 1e+20, 1e+21], "seebeck_coefficient_microvolt_per_K": {"300 K": [381, 206, 118, 68], "600 K": [572, 381, 228, 117], "900 K": [685, 489, 304, 151]}, "seebeck_coefficient_with_scattering_by_density_of_states_microvolt_per_K": {"300 K": [290, 110, 14, -3], "600 K": [418, 226, 71, 10], "900 K": [516, 320, 141, 31]}, "seebeck_coefficient_by_axis_microvolt_per_K": {"a": {"300 K": [403, 228, 128, 69], "600 K": [592, 400, 237, 117], "900 K": [695, 498, 310, 151]}, "c": {"300 K": [359, 182, 102, 67], "600 K": [543, 353, 211, 116], "900 K": [668, 473, 293, 151]}}, "conductivity_over_relaxation_time_1e18_per_ohm_m_s": {"300 K": [0.068, 0.63, 4.7, 35], "600 K": [0.048, 0.47, 4.1, 31], "900 K": [0.035, 0.35, 3.3, 26]}, "conductivity_over_relaxation_time_by_axis_1e18_per_ohm_m_s": {"a": {"300 K": [0.051, 0.49, 4.5, 35], "600 K": [0.043, 0.42, 4.0, 31], "900 K": [0.034, 0.33, 3.2, 26]}, "c": {"300 K": [0.1, 0.9, 5.1, 35], "600 K": [0.058, 0.55, 4.4, 31], "900 K": [0.038, 0.38, 3.5, 26]}}, "undoped_seebeck_coefficient_microvolt_per_K": {"900 K": -295}, "undoped_seebeck_coefficient_with_scattering_by_density_of_states_microvolt_per_K": {"900 K": -632}, "undoped_seebeck_coefficient_by_axis_microvolt_per_K": {"a": {"900 K": -316}, "c": {"900 K": -254}}, "undoped_conductivity_over_relaxation_time_1e18_per_ohm_m_s": {"900 K": 0.00046}, "undoped_conductivity_over_relaxation_time_by_axis_1e18_per_ohm_m_s": {"a": {"900 K": 0.00046}, "c": {"900 K": 0.00046}}, "undoped_carriers_of_each_sign_per_cm3": {"900 K": 4300000000000000.0}, "fermi_level_below_the_valence_band_top_eV": {"300 K": [-0.05, 0.02, 0.13, 0.29], "600 K": [-0.18, -0.06, 0.08, 0.26], "900 K": [-0.36, -0.18, 0.0, 0.22]}, "conductivity_mass_in_electron_masses": {"300 K": [0.41, 0.45, 0.6, 0.8], "600 K": [0.59, 0.6, 0.68, 0.91], "900 K": [0.8, 0.81, 0.85, 1.1]}, "seebeck_mass_in_electron_masses": {"300 K": [0.42, 0.47, 0.95, 2.3], "600 K": [0.92, 0.97, 1.3, 2.2], "900 K": [1.5, 1.5, 1.6, 2.1]}, "highest_power_factor_over_relaxation_time_1e10_W_per_m_K2_s": {"300 K": 16, "600 K": 42, "900 K": 59}, "doping_at_that_power_factor_per_cm3": {"300 K": 1e+21, "600 K": 1e+21, "900 K": 1e+21}, "seebeck_coefficient_at_that_power_factor_microvolt_per_K": {"300 K": 68, "600 K": 119, "900 K": 154}, "with_a_coefficient_of_at_least_100_microvolt_per_K": {"highest_power_factor_over_relaxation_time_1e10_W_per_m_K2_s": {"300 K": 10}, "doping_at_that_power_factor_per_cm3": {"300 K": 2e+20}, "seebeck_coefficient_at_that_power_factor_microvolt_per_K": {"300 K": 100}}, "gap_of_these_bands_eV": 1.48}, "structure": {"cell": {"a": 5.917, "c": 10.686}, "sites": [["Mg", "4a", 0, 0, 0], ["Si", "4b", 0, 0, 0.5], ["As", "8d", 0.2865, 0.25, 0.125]], "relaxed_in": "r²SCAN", "starting_structure": "a calculated one from the Materials Project"}, "ground_state": {"method": "r²SCAN", "program": "dft", "energy_above_hull_meV_per_atom": 0, "magnetic_order": "none"}, "notes_on_the_results": {"notes": ["The bands have a gap of 1.48 eV, against a gap of 1.52 eV without spin–orbit coupling.", "Within 0.3 eV of their top, the valence bands have maxima at Γ (one valley) and at Γ (one valley, 0.24 eV lower).", "The undoped values hang on the gap, and the coefficient above all on the assumption that electrons and holes have the same relaxation time. At 900 K they hold only for a perfect crystal, since a real one's defects can outnumber so few carriers. At 300 and 600 K the gap is too wide for the sums to give them.", "The highest power factor is sought among the dopings of 10¹⁷ to 10²¹ per cm³ that give the coefficient the carriers' own sign, and leave the Fermi level within 0.5 eV of the gap. At 300 K it is still rising at one of those limits. At 300 K its coefficient is under 100 μV/K in size, so the carriers' own conduction of heat would leave a poor thermoelectric."]}, "run_times": {"this_property": ["r²SCAN+SOC single point with band energies, 3 runs (8 atoms, 75 k-points): from 12 s (bands at 27 k-points) to 43 s (bands at 94 k-points) on 16 vCPUs, summing to 80 s.", "r²SCAN+SOC single point with band energies (8 atoms, 75 k-points, bands at 3 k-points): 23 s on 4 vCPUs (AMD EPYC).", "BoltzTraP2, band interpolation and Boltzmann transport (8 atoms, 16 bands, 192 irreducible k-points): 10 s on 4 vCPUs (Intel Xeon).", "BoltzTraP2, band interpolation and search for valleys (8 atoms, 16 bands, 192 irreducible k-points): 7 s on 4 vCPUs (Intel Xeon).", "Together these used 24 vCPU-minutes."]}}